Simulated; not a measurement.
{"formula": "Y2NiAuAl4", "space_group": "Amm2", "property": "plasma frequency and Fermi velocity", "method": {"name": "r²SCAN", "program": "The DFT code and BoltzTraP2 26.3.1", "known_error": "In our tests on 28 metals, its plasma frequencies missed the measured ones by 13% in the median and were mostly too high, most of all in the magnets Fe and FeSn, at 1.7 and 2.6 times the measured."}, "notes": ["BoltzTraP2 interpolated the bands from 630 irreducible k-points. The sums over the Fermi surface are at 300 K, without spin–orbit coupling. The plasma frequency is Drude's, unscreened. All electrons are taken to have one mean free path λ, which isn't calculated. Correlations that make electrons heavier are left out."], "values": {"plasma_frequency_eV": 3.56, "rms_fermi_velocity_1e5_m_per_s": 6.48, "resistivity_times_mean_free_path_1e-16_ohm_m2": 25.6, "lowest_plasma_frequency_eV": 2.61, "highest_plasma_frequency_eV": 4.19, "resistivity_times_mean_free_path_along_best_axis_1e-16_ohm_m2": 18.5, "resistivity_times_mean_free_path_along_worst_axis_1e-16_ohm_m2": 42.5}, "structure": {"cell": {"a": 6.865, "b": 4.219, "c": 10.277}, "sites": [["Y", "2a", 0, 0, 0], ["Y", "2b", 0.5, 0, 0.1352], ["Ni", "2a", 0, 0, 0.2754], ["Au", "2b", 0.5, 0, 0.8532], ["Al", "4c", 0.1865, 0, 0.7121], ["Al", "4c", 0.2914, 0, 0.4152]], "relaxed_in": "r²SCAN", "starting_structure": "a calculated one from the Open Quantum Materials Database"}, "ground_state": {"method": "r²SCAN", "program": "dft", "energy_above_hull_meV_per_atom": 33, "magnetic_order": "none"}, "notes_on_the_results": {"notes": ["The plasma frequency is 4.19 eV along b, 3.70 along c and 2.61 along a, with a root mean square of 3.56. On their own k-mesh, these sums have 0.22 states per eV and atom at the Fermi level.", "The resistivity times λ is 18.5 × 10⁻¹⁶ Ω m² along b, 25.4 along c and 42.5 along a, with a harmonic mean of 25.6."]}, "run_times": {"this_property": ["r²SCAN single point with band energies (8 atoms, 288 k-points, bands at 102 k-points): 28 s on 4 vCPUs (AMD EPYC).", "r²SCAN single point with band energies, 4 runs (8 atoms, 288 k-points): from 11 s (bands at 261 k-points) to 15 s (bands at 630 k-points) on 16 vCPUs (AMD EPYC), summing to 52 s.", "BoltzTraP2, band interpolation and Boltzmann transport, 3 runs (8 atoms): from 4 s (5 bands, 102 irreducible k-points) to 7 s (6 bands, 630 irreducible k-points) on 4 vCPUs (Intel Xeon), summing to 16 s.", "Together these used 17 vCPU-minutes."]}}